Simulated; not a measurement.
{"formula": "Bi2Te2S", "space_group": "R-3m", "property": "point defect", "of": {"defect": "F on S's site"}, "method": {"name": "r²SCAN+rVV10 supercell at one k-point, searched from several starting structures in PBEsol, corrected for its size, and set against HSE06's band edges", "program": "VASP 6.6.1, with our DFT code for the band edges and the permittivity, and pydefect 0.10.1 for the correction", "known_error": "Twenty donors' levels were 0.15 eV from measured ones on average, but the seven deeper than 0.1 eV were 0.4 off and the worst 1.4; formation energies were 0.5 eV off for Schottky and Frenkel pairs, nearly all in halides, and a like calculation of neutral oxygen vacancies was 0.8 eV off."}, "notes": ["Charges from +1 to −1 were calculated, in a supercell of 50 atoms whose images lie 11.3 Å apart. There, at one mean-value k-point, away from Γ, VASP relaxed nine defect structures with PBEsol, and then, with r²SCAN+rVV10, the best at each charge that the defect held. A relaxation stops, often at its first step in the second functional, once it is predicted to gain under 4 meV more in the first or 8 meV in the second, and that gain is counted. One that runs out of steps may have up to 50 meV left. The size correction (after Kumagai and Oba) uses a static permittivity of 16 to 84 by axis.", "F₂ is taken as no richer than at 1000 K and 1 bar, and all else is at 0 K.", "A DX centre isn't ruled out, since the search has missed that deep state of charge −1 in other such donors. Only the nearest neighbours are listed, so longer bonds may be left out.", "The remaining notes are on the crystal's structure and ground state.", "The ground state's two gaps alone don't show whether spin–orbit coupling has inverted the bands.", "Without spin–orbit coupling, the gap in r²SCAN+rVV10 of a compound of Pb, Bi or Po can be far wider than the real one, as it is in PbTe and Bi₂Te₃.", "With spin–orbit coupling a gap in r²SCAN+rVV10 is usually too narrow, unless the bands are inverted, so it needn't be nearer the real one than the gap without."], "caution": "The crystal's structure or ground state is in some doubt; see the notes after the results.", "values": {"host_band_gap_eV": 0.78, "stable_charges": [1, 0], "further_charges_may_be_stable": true, "transition_levels": [{"charges": "+1/0", "above_valence_band_eV": 0.78, "below_conduction_band_eV": 0.0, "kind": "shallow donor"}], "formation_energy_with_fermi_level_at_valence_band_top_eV": {"+1": 0.14, "0": 0.92, "-1": 2.25}, "formation_energy_with_fermi_level_in_mid_gap_eV": 0.53, "growth_for_these_energies": {"favours_the_defect": "most", "chemical_potentials_from_elements_at_0_K_eV": {"F": -3.55, "S": -0.79}, "in_equilibrium_with": ["solid Bi₂Te₃ from the Materials Project", "solid BiF₃ from the Materials Project", "solid Bi₄Te₃ from the Materials Project"]}}, "structure": {"cell": {"a": 4.256, "c": 30.538}, "sites": [["Bi", "6c", 0, 0, 0.3901], ["Te", "6c", 0, 0, 0.2185], ["S", "3a", 0, 0, 0]], "relaxed_in": "r²SCAN+rVV10", "starting_structure": "a measured one from the Crystallography Open Database"}, "ground_state": {"method": "r²SCAN+rVV10", "program": "our DFT code", "energy_above_hull_meV_per_atom": 0, "magnetic_order": "none"}, "notes_on_the_results": {"notes": ["Aligned by the mean electrostatic potential, HSE06's valence-band top lies 0.16 eV below r²SCAN+rVV10's, and its conduction-band bottom 0.05 eV above r²SCAN+rVV10's, whose gap is 0.57 eV with the supercell's settings. These values leave out spin–orbit coupling, which narrows the ground state's gap by 0.41 eV. Unless it is said below, a deep level stays put while those edges move, so its depth changes by that edge's shift.", "The level (+1/0) is shallow: no deeper state of its electron was found by a search that began in PBEsol, and a hydrogen-like model with a calculated band mass of 0.14 free-electron masses binds it by under 0.01 eV. No negative state was found to be stable in the gap (though the crossing (+1/−1) lies only 0.27 eV inside the conduction band).", "At a charge of +1, it has 6 Bi at 2.85 to 3.07 Å, where S had 6 Bi at 3.01 Å.", "At a charge of −1 it or the atoms near it can rearrange, but the best such structure that was found misses being stable by 0.55 eV where it comes nearest: it has 3 Bi at 2.59 to 2.63 Å, where S had 6 Bi at 3.01 Å, and lies 0.7 Å off the site.", "The remaining notes are on the crystal's structure and ground state.", "Learned potentials relaxed some other structures of this formula and put them higher, and DFT didn't calculate them, so one may still be lower."]}, "run_times": {"this_property": ["Our DFT code, r²SCAN single point, 2 runs (5 atoms): 3 s (64 k-points) and 5 s (338 k-points) on 4 vCPUs (AMD EPYC).", "Our DFT code, r²SCAN single point with band energies, 3 runs (5 atoms): from 3 s (169 k-points, bands at 3 k-points) to 6 s (169 k-points, bands at 88 k-points) on 4 vCPUs, summing to 14 s.", "Our DFT code, HSE06 single point with band energies (5 atoms, 100 k-points, bands at 3 k-points): 28 s on 16 vCPUs (AMD EPYC).", "Our DFT code, r²SCAN DFPT Γ-point phonons, permittivity and Born charges with their ground state (5 atoms, 338 k-points, further k-points of its own for the field's response): 2.3 min on 4 vCPUs (Intel Xeon 6975P-C).", "pydefect, finite-size charge corrections, 8 runs: 2 to 3 s each on 4 vCPUs (Intel Xeon), summing to 17 s.", "Its runs, timed or not, include those on the perfect crystal, and any on an element, but not those behind its hull of competing phases."]}}